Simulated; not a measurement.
{"material": "amorphous SiO₂/largely crystalline HfO₂ with an oxide layer of 75% Gd and 25% Dy", "family": "dipole layers between amorphous silica and largely crystalline hafnia", "design": {"dopant": "Dy", "codopant": "Gd", "share": 75}, "added_cations_1e14_per_cm2": {"Dy": 1.81, "Gd": 5.44}, "method": "Learned potentials made this structure. NEP89 quenched the two films, and PET-MAD relaxed them, and then, with every mass set to 25 u, melted the middle of the stack at 5000 K, held it at 3200 K for 4.5 ps, cooled it to 1400 K in 9 ps and then to 100 K, and relaxed it. r²SCAN in VASP at 420 eV (PAW, Γ point, dipole correction) then relaxed it for up to 12 steps, towards 0.12 eV/Å. Atoms tagged 0 stayed where the potentials put them, and those tagged 2 moved as one body. A threshold shift is the vacuum step of a blank, which is the same stack with a layer of HfO₂, less this stack's. The learned potential is poor for open 4f shells, so it melted Y in place of Dy, and only the DFT relaxation tells the two apart. There Dy is trivalent, with its 4f electrons held in the core, so their levels are left out of the gap. The learned potential is poor for open 4f shells, so it melted Y in place of Gd, and only the DFT relaxation tells the two apart. There Gd is trivalent, with its 4f electrons held in the core, so their levels are left out of the gap. Our DFT code has no PAW file of Eu, Gd or Yb with 4f in the core, so VASP calculated these cells. The undoped ones are our DFT code's.", "check_against_measurements": "This method missed its check: for six elements, differences between mean shifts were 0.32 V off, where 0.25 was allowed and predicting no change gives 0.44. That supports a large change's direction, and not its size. The other quantities are unchecked. Measured with Dy alone, in other stacks: about −0.25 V from a 1 nm cap, of which an unknown share reached the interface (Van Elshocht et al., Journal of Vacuum Science and Technology B 27, 209, 2009). Measured with Gd alone, in other stacks: about −0.35 V from a cap of unknown dose, though +0.11 V without the gate's silicon overlayer (Caraveo-Frescas et al., Applied Physics Letters, 2012).", "limits": "There is no silicon channel, gate metal or fixed charge, and the layer was put at the interface by hand. The potentials have no explicit long-range electrostatics. PET-MAD's energies favour large dipoles more than r²SCAN's do, so it probably exaggerates differences between layers. The slab's free faces can set its gap. The melt's height is fixed by an assumed volume for each oxide, which the added thickness mostly repeats.", "note": "This is one small glass. Its step scatters from glass to glass by 0.6 to 1.2 V, depending on the layer, so only the mean of many is a prediction. A state's shares are of its weight inside VASP's PAW spheres, and another division would give other shares.", "caution": "Some of these results are doubtful; see the notes after them.", "zero_of_the_shifts": "The blank only adds HfO₂ to HfO₂, which should shift nothing, yet its vacuum step lies 0.26 ± 0.05 V from that of the stack with no layer, for an unknown cause. So the zero of these shifts is unsure by about that much, and those from the blank were mostly more negative than the measured ones.", "threshold_shift_of_all_cells_V": {"mean": -0.475, "standard_error": 0.069, "cells": 128, "mean_from_the_stack_with_no_layer": -0.21}, "r2SCAN": {"vacuum_step_hafnia_less_silica_eV": -2.445, "slab_gap_eV": 2.96, "highest_filled_state_shares": {"Si": 0.01, "O": 0.84, "Hf": 0.0, "Gd": 0.15, "Dy": 0.0}, "lowest_empty_state_shares": {"Si": 0.0, "O": 0.14, "Hf": 0.86, "Gd": 0.0, "Dy": 0.0}, "threshold_shift_V": 0.424, "largest_force_left_eV_per_angstrom": 0.382, "dopants": {"Dy": {"effective_coordination_number": 5.14, "oxygen_bond_angstrom": 2.269, "share_of_its_oxygens_on_Si": 0.75, "share_of_its_oxygens_on_Hf": 0.33}, "Gd": {"effective_coordination_number": 4.86, "oxygen_bond_angstrom": 2.243, "share_of_its_oxygens_on_Si": 0.62, "share_of_its_oxygens_on_Hf": 0.33}}, "Si_O_Si_bridges": 38, "oxygens_on_one_Si": 20, "O_O_bonds": 0}, "structure_from_the_learned_potentials": {"cell_angstrom": [10.5, 10.5, 29.0], "elements": "Si O O Si O O Si O O O O O O O O O O O Si Si O Si O O O O Si Si O O Si O O Si Si O Si O Si Si O O O O Si Si O O O O O O O Si Si O O O Si Si Si O O Si O O O Si O O O Si O Hf Hf O Hf O O O Hf O O Hf O O O O O O Hf Hf Hf O O O O Hf O Hf Hf O O Hf Hf O O Hf O Hf Hf O Hf O Hf O Hf O O O O O Hf O O Hf O O O Hf O O O O O O O O O O O Hf O Hf O Gd O Dy O Gd O Dy O Gd O Gd O O O O Gd Gd O O", "tags": "11011001011100100110111101100100010001010000011110010010001101101000101011122212211221222112121122221112122112222112111122112212112121122122111211111111111111111111", "positions_angstrom": [[3.956, 10.318, 11.365], [3.3, 6.67, 9.628], [6.627, 9.704, 5.248], [3.782, 1.011, 15.049], [8.211, 6.466, 11.748], [6.718, 4.893, 7.442], [4.509, 2.993, 8.155], [5.865, 2.968, 9.058], [7.6, 8.615, 7.54], [5.27, 0.442, 14.842], [5.572, 5.726, 11.533], [9.054, 8.972, 9.764], [5.556, 5.339, 5.105], [1.045, 4.351, 5.766], [3.979, 9.914, 9.774], [8.348, 3.036, 8.105], [1.243, 9.675, 5.379], [7.554, 4.791, 9.964], [0.25, 5.425, 15.051], [0.204, 8.68, 6.156], [1.146, 5.092, 10.194], [9.526, 0.212, 14.543], [4.775, 1.189, 11.648], [0.975, 7.704, 10.186], [4.457, 6.346, 7.224], [7.892, 3.483, 12.547], [1.995, 6.463, 10.62], [7.862, 9.688, 6.325], [9.864, 2.401, 6.068], [10.293, 2.924, 10.444], [4.021, 10.445, 8.265], [7.293, 3.114, 5.657], [2.915, 6.08, 5.132], [1.144, 3.412, 9.775], [3.371, 5.82, 8.287], [4.822, 3.277, 6.576], [7.117, 3.914, 8.686], [3.437, 1.084, 16.654], [1.555, 5.878, 6.021], [6.943, 6.1, 10.819], [3.652, 4.265, 8.705], [3.831, 10.454, 5.144], [1.917, 5.953, 7.602], [3.85, 1.557, 8.354], [6.113, 4.17, 6.103], [1.634, 10.072, 13.403], [6.794, 7.305, 9.702], [1.13, 8.605, 13.82], [4.812, 9.2, 12.141], [1.891, 1.73, 5.997], [5.171, 9.845, 7.283], [0.362, 0.592, 13.648], [8.015, 0.734, 6.814], [0.844, 2.901, 6.502], [3.281, 5.632, 15.704], [9.223, 9.119, 5.647], [2.683, 10.059, 7.429], [0.941, 3.118, 8.115], [10.355, 8.133, 9.126], [8.048, 7.946, 8.922], [2.395, 0.167, 5.942], [10.021, 5.227, 13.601], [7.69, 5.956, 17.853], [8.362, 2.306, 6.634], [2.434, 2.854, 10.589], [4.749, 7.971, 5.226], [0.517, 7.113, 5.764], [4.431, 6.442, 5.61], [9.322, 6.904, 8.65], [0.293, 8.938, 7.763], [3.492, 2.288, 14.092], [5.069, 9.499, 5.684], [4.597, 6.009, 14.82], [6.445, 2.172, 19.813], [6.24, 5.319, 16.305], [3.72, 9.147, 22.076], [4.837, 7.398, 22.364], [6.202, 0.396, 23.837], [10.305, 7.427, 20.257], [3.718, 5.652, 22.076], [4.835, 0.397, 22.362], [2.31, 0.432, 19.811], [2.688, 10.291, 14.669], [7.501, 9.141, 23.465], [3.72, 2.15, 22.074], [10.008, 10.29, 16.097], [8.97, 5.644, 22.076], [6.246, 2.142, 21.878], [8.645, 0.391, 23.887], [10.083, 4.222, 15.932], [9.026, 7.361, 18.569], [2.252, 9.146, 23.469], [1.075, 5.748, 19.817], [3.396, 3.899, 23.888], [2.341, 7.501, 20.042], [4.004, 4.366, 16.479], [8.645, 3.89, 23.886], [4.835, 3.9, 22.362], [8.65, 7.393, 23.893], [7.497, 2.141, 23.463], [3.838, 0.356, 18.422], [7.484, 5.698, 14.909], [5.047, 9.134, 18.284], [2.249, 2.148, 23.464], [3.731, 7.401, 18.568], [0.953, 3.898, 23.838], [8.972, 9.141, 22.076], [1.258, 9.168, 19.752], [5.21, 5.828, 18.155], [10.089, 7.393, 22.368], [10.085, 3.893, 22.363], [1.0, 9.136, 21.885], [7.5, 5.642, 23.465], [10.253, 0.212, 20.08], [6.486, 9.194, 19.676], [3.401, 7.4, 23.895], [0.867, 2.033, 19.724], [7.634, 7.384, 20.036], [7.558, 3.859, 19.602], [5.172, 0.35, 20.239], [6.248, 9.139, 21.881], [6.208, 7.393, 23.838], [3.941, 3.844, 18.415], [2.558, 9.126, 18.057], [6.203, 3.896, 23.836], [2.249, 5.648, 23.468], [6.505, 8.042, 13.71], [0.996, 2.141, 21.88], [7.611, 0.625, 19.298], [9.269, 0.068, 18.07], [6.248, 5.643, 21.88], [2.964, 6.967, 16.63], [0.998, 5.642, 21.882], [0.102, 3.903, 20.197], [10.326, 6.921, 15.599], [3.396, 0.399, 23.887], [8.969, 2.14, 22.072], [10.48, 8.882, 18.15], [0.958, 7.392, 23.843], [0.954, 0.398, 23.838], [7.898, 9.01, 18.076], [6.49, 5.68, 19.74], [5.107, 7.392, 20.205], [10.086, 0.392, 22.363], [5.045, 4.0, 20.211], [3.869, 3.026, 12.111], [5.106, 2.118, 18.368], [1.267, 8.59, 16.002], [7.137, 3.63, 16.551], [8.353, 3.539, 14.532], [2.773, 5.43, 18.876], [6.541, 10.142, 13.4], [2.423, 10.347, 11.997], [8.539, 7.266, 13.791], [2.377, 2.751, 18.739], [4.634, 7.15, 12.864], [9.991, 1.979, 18.201], [1.887, 5.268, 14.983], [8.43, 1.366, 14.661], [10.34, 5.806, 18.275], [9.062, 4.021, 17.851], [9.38, 4.471, 11.522], [8.722, 9.475, 13.866], [2.608, 6.46, 12.083]]}, "structure_after_r2SCAN": {"cell_angstrom": [10.5, 10.5, 29.0], "elements": "Si O O Si O O Si O O O O O O O O O O O Si Si O Si O O O O Si Si O O Si O O Si Si O Si O Si Si O O O O Si Si O O O O O O O Si Si O O O Si Si Si O O Si O O O Si O O O Si O Hf Hf O Hf O O O Hf O O Hf O O O O O O Hf Hf Hf O O O O Hf O Hf Hf O O Hf Hf O O Hf O Hf Hf O Hf O Hf O Hf O O O O O Hf O O Hf O O O Hf O O O O O O O O O O O Hf O Hf O Gd O Dy O Gd O Dy O Gd O Gd O O O O Gd Gd O O", "tags": "11011001011100100110111101100100010001010000011110010010001101101000101011122212211221222112121122221112122112222112111122112212112121122122111211111111111111111111", "positions_angstrom": [[3.617, 10.259, 11.337], [3.263, 6.619, 9.668], [6.627, 9.704, 5.248], [3.486, 0.942, 14.93], [8.177, 6.419, 11.728], [6.718, 4.893, 7.442], [4.509, 2.993, 8.155], [5.861, 2.975, 9.071], [7.6, 8.615, 7.54], [4.956, 0.303, 14.783], [5.551, 5.577, 11.467], [9.036, 8.916, 9.771], [5.556, 5.339, 5.105], [1.045, 4.351, 5.766], [3.867, 9.889, 9.762], [8.348, 3.036, 8.105], [1.243, 9.675, 5.379], [7.584, 4.785, 9.944], [0.064, 5.482, 14.985], [0.204, 8.68, 6.156], [1.086, 5.006, 10.14], [9.251, 0.409, 14.584], [4.594, 1.025, 11.698], [0.926, 7.628, 10.166], [4.457, 6.346, 7.224], [7.783, 3.314, 12.489], [1.908, 6.367, 10.589], [7.862, 9.688, 6.325], [9.864, 2.401, 6.068], [10.305, 2.78, 10.442], [4.021, 10.445, 8.265], [7.293, 3.114, 5.657], [2.915, 6.08, 5.132], [1.121, 3.335, 9.755], [3.371, 5.82, 8.287], [4.822, 3.277, 6.576], [7.117, 3.914, 8.686], [3.101, 1.002, 16.526], [1.555, 5.878, 6.021], [6.918, 6.063, 10.794], [3.652, 4.265, 8.705], [3.831, 10.454, 5.144], [1.917, 5.953, 7.602], [3.85, 1.557, 8.354], [6.113, 4.17, 6.103], [1.222, 10.178, 13.248], [6.761, 7.278, 9.692], [0.584, 8.743, 13.648], [4.286, 9.091, 12.203], [1.891, 1.73, 5.997], [5.171, 9.845, 7.283], [0.034, 0.771, 13.588], [8.015, 0.734, 6.814], [0.844, 2.901, 6.502], [3.049, 5.666, 15.618], [9.223, 9.119, 5.647], [2.683, 10.059, 7.429], [0.941, 3.118, 8.115], [10.329, 8.099, 9.095], [8.024, 7.911, 8.906], [2.395, 0.167, 5.942], [9.834, 5.245, 13.548], [7.384, 6.016, 17.824], [8.362, 2.306, 6.634], [2.445, 2.798, 10.534], [4.749, 7.971, 5.226], [0.517, 7.113, 5.764], [4.431, 6.442, 5.61], [9.297, 6.877, 8.594], [0.293, 8.938, 7.763], [3.318, 2.258, 13.994], [5.069, 9.499, 5.684], [4.419, 6.022, 14.79], [6.088, 2.205, 19.68], [6.048, 5.497, 16.237], [3.398, 9.172, 21.947], [4.516, 7.423, 22.236], [5.881, 0.42, 23.708], [9.98, 7.455, 20.166], [3.397, 5.677, 21.948], [4.513, 0.422, 22.234], [1.977, 0.471, 19.674], [2.333, 10.282, 14.49], [7.179, 9.166, 23.337], [3.398, 2.174, 21.946], [9.815, 10.228, 16.015], [8.649, 5.669, 21.948], [5.925, 2.166, 21.75], [8.323, 0.416, 23.759], [9.904, 4.325, 15.91], [8.714, 7.418, 18.508], [1.93, 9.17, 23.341], [0.757, 5.781, 19.704], [3.074, 3.924, 23.76], [1.992, 7.526, 19.931], [3.625, 4.362, 16.398], [8.323, 3.915, 23.758], [4.513, 3.925, 22.234], [8.328, 7.418, 23.765], [7.176, 2.166, 23.334], [3.515, 0.354, 18.306], [7.364, 5.952, 14.936], [4.734, 9.154, 18.185], [1.928, 2.173, 23.336], [3.401, 7.416, 18.479], [0.632, 3.923, 23.71], [8.65, 9.166, 21.947], [0.927, 9.207, 19.643], [4.891, 5.863, 18.052], [9.767, 7.418, 22.239], [9.763, 3.918, 22.235], [0.679, 9.161, 21.757], [7.178, 5.667, 23.337], [9.93, 0.24, 19.994], [6.168, 9.239, 19.555], [3.08, 7.425, 23.767], [0.554, 2.058, 19.61], [7.294, 7.434, 19.951], [7.196, 3.887, 19.5], [4.849, 0.371, 20.128], [5.926, 9.164, 21.753], [5.886, 7.418, 23.71], [3.598, 3.879, 18.308], [2.244, 9.133, 17.979], [5.882, 3.921, 23.708], [1.928, 5.673, 23.34], [6.379, 8.036, 13.361], [0.675, 2.166, 21.752], [7.266, 0.682, 19.146], [8.947, 0.108, 17.915], [5.926, 5.668, 21.752], [2.731, 7.014, 16.518], [0.676, 5.667, 21.754], [-0.233, 3.929, 20.077], [10.176, 6.988, 15.514], [3.074, 0.424, 23.758], [8.648, 2.165, 21.944], [10.146, 8.929, 18.077], [0.636, 7.417, 23.715], [0.632, 0.422, 23.709], [7.581, 9.047, 17.99], [6.162, 5.717, 19.634], [4.769, 7.412, 20.1], [9.764, 0.417, 22.235], [4.71, 4.026, 20.103], [3.862, 3.025, 12.043], [4.728, 2.134, 18.262], [1.02, 8.68, 15.866], [6.802, 3.767, 16.459], [8.127, 3.7, 14.504], [2.455, 5.477, 18.773], [6.117, 10.124, 13.199], [2.046, 10.43, 11.846], [8.488, 7.49, 13.649], [2.022, 2.818, 18.619], [4.499, 7.011, 12.736], [9.705, 1.964, 18.102], [1.688, 5.327, 14.841], [8.4, 1.639, 15.138], [10.015, 5.879, 18.191], [8.803, 4.021, 17.785], [9.329, 4.336, 11.498], [8.291, 9.823, 13.853], [2.441, 6.3, 12.082]]}, "notes_on_the_results": {"known_limit": "Where our DFT code holds a lanthanide's 4f shell in the core, it uses pslibrary's PAW files with an added f projector. That projector was set by agreement with VASP, so a repeat in VASP isn't wholly independent. "}, "run_times": ["melt and quench of 2 cells with the learned potential PET-MAD, 64 runs (164 atoms): 1,963 to 4,196 s each on 4 vCPUs (AMD EPYC, Intel Xeon).", "r²SCAN relaxation in VASP, 128 runs (164 atoms): 984 to 3,728 s each on 16 vCPUs (AMD EPYC, Intel Xeon).", "HSE06 single point in VASP, 4 runs (164 atoms): 1,331 to 1,927 s each on 16 vCPUs (AMD EPYC, Intel Xeon)."]}